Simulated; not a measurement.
{"formula": "LaScAu4Zn2", "space_group": "R-3m", "property": "Mössbauer parameters", "of": {"nucleus": "197Au"}, "method": {"name": "r²SCAN", "program": "dft", "known_error": "Those of linear gold(I) were 11 to 38% too small, and those of square-planar gold(III) up to 1.9 mm/s off, most of all where the measured one is near zero."}, "notes": ["Spin–orbit coupling is left out, which can move the gradients at and beside Au. In our tests it moved some heavy elements' by next to nothing, and Bi's in Bi₂Se₃ by over half.", "The line was fitted to shifts from −1.47 to +2.45 mm/s, so one outside that range may be further off."], "structure": {"cell": {"a": 4.541, "c": 26.764}, "sites": [["La", "3a", 0, 0, 0], ["Sc", "3b", 0, 0, 0.5], ["Au", "6c", 0, 0, 0.124], ["Au", "6c", 0, 0, 0.3966], ["Zn", "6c", 0, 0, 0.2359]], "relaxed_in": "r²SCAN", "starting_structure": "a calculated one from the Alexandria database"}, "values": {"sites": {"Au1": {"isomer_shift_mm_per_s": null, "quadrupole_splitting_mm_per_s": 0.74, "Vzz_1e21_V_per_m2": 6.99, "asymmetry": 0, "Vzz_axis": "along c (towards a neighbouring Zn)"}, "Au2": {"isomer_shift_mm_per_s": null, "quadrupole_splitting_mm_per_s": 1.84, "Vzz_1e21_V_per_m2": 17.3, "asymmetry": 0, "Vzz_axis": "along c (towards a neighbouring Sc)"}}}, "ground_state": {"method": "r²SCAN", "program": "dft", "energy_above_hull_meV_per_atom": 66, "magnetic_order": "none"}, "notes_on_the_results": {"notes": ["The parameters are for atoms at rest. Velocities are for the γ ray of 77.3 keV. The splitting has the sign of eQVzz, for the ground level's tabulated quadrupole moment Q of +547 mb (Stone, IAEA, INDC(NDS)-0833, 2021). A site's number counts its element's sites in the structure's order.", "At Au1 the isomer shift comes out as +4.52 mm/s.", "At Au2 the isomer shift comes out as +5.87 mm/s.", "By Löwdin's projections in the DFT code, Au1's d orbitals hold 9.69 electrons, and dxy + dx²−y² − (dxz + dyz)/2 − dz² is −0.02, with z along the axis of Vzz; Au2's d orbitals hold 9.65 electrons, and dxy + dx²−y² − (dxz + dyz)/2 − dz² is +0.02, with z along the axis of Vzz. These counts move charge from anions to cations, so they compare only between sites with like neighbours, and to about 0.03 electron. A positive imbalance makes Vzz more positive, but uneven p orbitals, which aren't counted, often outweigh it.", "The isomer shift is against a source in Pt, from the density at the nucleus by a straight line that is fitted to the measured shifts of 12 sites. It misses those by nearly a fifth of their range, so the shift isn't given as a value."]}, "run_times": {"this_property": ["r²SCAN single point with electric field gradients (8 atoms, 2,700 k-points): 1.7 min on 4 vCPUs (Intel Xeon).", "r²SCAN single point with electric field gradients on a coarser k-mesh as a check (8 atoms, 1,372 k-points): 77 s on 4 vCPUs (Intel Xeon).", "r²SCAN single point (8 atoms, 578 k-points): 19 s on 4 vCPUs (AMD EPYC).", "Together these used 13 vCPU-minutes."]}}